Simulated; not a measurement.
{"formula": "Y6Ag2N", "space_group": "P2_1/c", "property": "orbital make-up of the electronic states", "method": {"name": "r²SCAN, with Löwdin's projections of the states", "program": "our DFT code", "known_error": "In our tests on 61 crystals, our DFT code and VASP agreed within 0.05 eV on a centre and 1 point on a share nine times in ten, but another choice of orbitals often changes a share by 10 to 60% of itself, and typically moves a centre by 0.1 eV, or by 0.3 for an early metal's d and 0.7 for a metal's p."}, "notes": ["Our DFT code projects the states on free atoms' orbitals, made orthogonal by Löwdin's method, and our own script averages over energy, so counts and shares are approximate.", "A shell's centre is the mean energy of the middle 80% of its filled states, over all its element's atoms, and its marks are the means around their 10% and 90% points. Its count includes its share of the bonds, so a formally empty shell has one too.", "What a shell has below the lowest energy that is counted, as in the 2s bands of N, O and F, is left out, so its count can be short.", "Energies are from the Fermi level, and states are counted down to −12 eV. A shell may have gaps between its marks, so its centre is a mean and needn't be a level. Weight in a distant band can pull a mark far out, and the centre too.", "Densities of states are of both spins, and are converged to about 5%, except beside narrow peaks and in dips. Those at the Fermi level are averaged over about 0.1 eV, so beside a steep edge they take in its tail.", "The rest of the states lies in shells that aren't named, such as most elements' outer s, or in no orbital, as between the atoms. Most metals' empty p shells aren't projected on, so their neighbours' counts and shares take in part of that weight.", "The d shell of Y is wide enough to take in part of the neighbours' states, so its weight in the filled states and at the Fermi level can be too high."], "values": {"filled_shells": {"Y 4d": {"electrons_per_atom": 2.0, "centre_eV": -1.41, "lower_mark_eV": -4.4, "upper_mark_eV": -0.2}, "Ag 4d": {"electrons_per_atom": 9.7, "centre_eV": -5.12, "lower_mark_eV": -5.2, "upper_mark_eV": -5.0}, "N 2p": {"electrons_per_atom": 4.2, "centre_eV": -3.9, "lower_mark_eV": -4.4, "upper_mark_eV": -2.4}}, "states_at_the_fermi_level_per_eV_per_atom": 0.7, "mean_states_per_eV_per_atom_in_ranges_from_the_fermi_level": {"−1.5 to 0 eV": 0.8, "−0.3 to 0 eV": 1.07, "0 to 0.3 eV": 0.37, "0 to 1.5 eV": 0.85}, "shares_at_the_fermi_level_percent": {"Y 4d": 78, "Ag 4d": 2, "N 2p": 1, "the rest": 19}, "states_at_the_fermi_level_per_eV_per_atom_of_its_element": {"Y 4d": 0.82, "Ag 4d": 0.05, "N 2p": 0.051}}, "structure": {"cell": {"a": 6.74, "b": 6.906, "c": 11.761, "beta": 124.71}, "sites": [["Y", "4e", 0.1432, 0.0129, 0.2421], ["Y", "4e", 0.2599, 0.7262, 0.0502], ["Y", "4e", 0.3264, 0.2143, 0.0508], ["Ag", "4e", 0.2696, 0.042, 0.7496], ["N", "2a", 0, 0, 0]], "relaxed_in": "r²SCAN", "starting_structure": "a calculated one from the Alexandria database"}, "ground_state": {"method": "r²SCAN", "program": "our DFT code", "energy_above_hull_meV_per_atom": 23, "magnetic_order": "none"}, "notes_on_the_results": {"notes": ["Within 1.5 eV of the Fermi level the density of states, per eV and atom and averaged over about 0.1 eV, is highest (1.38) at +1.20 eV. Within 1.5 eV of the Fermi level it is lowest (0.19) at +0.30 eV."]}, "run_times": {"this_property": ["Our DFT code, r²SCAN single point with density of states (18 atoms, 120 k-points, 700-point k-mesh for the density of states): 68 s on 16 vCPUs (AMD EPYC)."]}}